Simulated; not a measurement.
{"material": "amorphous La₀.₆Al₀.₄O₁.₅ on 4H-SiC", "family": "amorphous insulators on GaN and silicon carbide", "design": {"channel": "4H-SiC", "host": "La", "guest": "Al", "share": 0.4, "nitrogen": 0}, "what": "one periodic stack of amorphous La₀.₆Al₀.₄O₁.₅ and 4H-SiC(0001), with two interfaces", "formula": "Al15La23C120H24O69Si120", "method": "Quenched from the melt with the learned potential PET-MAD, and partly relaxed in r²SCAN with the channel's inner planes held. The barriers use this stack's line-up, HSE06 edges for the channel, and dielectric-dependent PBE0 edges for the vibrating glass. The channel is two mirrored halves, whose backs are capped with hydrogen and face each other across a gap.", "check_against_measurements": {"summary": "Barriers for holes were compared with 18 photoemission values from three groups, mostly of simple oxides on GaN. A change of insulator within one group's values was 0.63 eV off, against 1.03 eV for predicting no change, but among the metal oxides alone it was hardly better than predicting no change. Barriers for electrons failed the same check (1.6 eV off, no better than no change), and oxynitrides, the interface's own dipole and the other properties are unchecked.", "properties": {"barrier for holes": {"bar": "missed, with an error in a change of 0.63 eV, where 0.5 was allowed and predicting no change gives 1.03", "least_change_taken_as_resolved": "0.65 eV"}}, "failed": {"barrier for electrons": "an error in a change of 1.63 eV, against a bar of 0.50 and 1.60 for predicting no change"}}, "known_limit": "Against 12 measured cases on GaN and SiC, ten of this method's conduction edges were within about 0.8 eV, as often high as low. MgO's was about 3 eV too low, and that of an oxide of Al and Ti 1.5 eV too high. So a change in the barrier for electrons between insulators was no better than predicting none.", "caveats": ["By our own rule, a cell is partly crystallised if its cations' strongest Bragg peak is over half a perfect crystal's. Glassy ones have 0.15 to 0.4 of it, and some lie between.", "The hybrid's gaps of these glasses can miss those of real films by about 2 eV either way. Silica's is 9.9 eV against a measured 8.9 (Afanas'ev and Stesmans, 2000), and MgO's barriers on GaN are 2.3 eV for holes and 0.1 for electrons, against a measured 1.2 and 2.8 (Supardan and colleagues, 2019)."], "quench_ps": 13.8, "partly_crystallised": false, "strongest_bragg_peak_of_the_cations": 0.245, "barriers_ev": {"electrons": 0.469, "holes": 2.361}, "r2scan_gap_at_one_k_point_ev": 2.896, "largest_force_left_ev_angstrom": 0.083, "structure_from_learned_potential": {"lattice_angstrom": [[9.228, 5.328, 0.0], [-9.228, 5.328, 0.0], [0.0, 0.0, 45.98]], "sites_fractional": [["Si", 0.0007, 0.5003, 0.5946], ["Si", 0.1579, 0.8273, 0.5952], ["Si", 0.0037, 0.0027, 0.5963], ["Si", 0.1692, 0.3343, 0.5962], ["Si", 0.3323, 0.6685, 0.5962], ["Si", 0.3331, 0.1622, 0.5966], ["Si", 0.5007, 0.5023, 0.5946], ["Si", 0.6674, 0.8349, 0.5956], ["Si", 0.4995, 0.0001, 0.5969], ["Si", 0.6691, 0.3362, 0.5975], ["Si", 0.8334, 0.6714, 0.5972], ["Si", 0.8334, 0.1672, 0.5953], ["C", 0.1668, 0.6657, 0.5818], ["C", 0.3311, 0.9959, 0.5828], ["C", 0.17, 0.1688, 0.5827], ["C", 0.3331, 0.5015, 0.5823], ["C", 0.5003, 0.8346, 0.5826], ["C", 0.5004, 0.3331, 0.5834], ["C", 0.6671, 0.6685, 0.5821], ["C", 0.8341, 0.0009, 0.5829], ["C", 0.6662, 0.1677, 0.5831], ["C", 0.8338, 0.5032, 0.5831], ["C", 0.9971, 0.8347, 0.5817], ["C", 0.0011, 0.3326, 0.5819], ["Si", 0.1669, 0.6665, 0.5409], ["Si", 0.3329, 0.9992, 0.5415], ["Si", 0.1674, 0.167, 0.5414], ["Si", 0.3329, 0.5002, 0.5411], ["Si", 0.4999, 0.8336, 0.5414], ["Si", 0.5001, 0.3331, 0.5417], ["Si", 0.6671, 0.6672, 0.5411], ["Si", 0.8333, 0.9999, 0.5414], ["Si", 0.6664, 0.1669, 0.5416], ["Si", 0.8331, 0.5007, 0.5416], ["Si", 0.9992, 0.8335, 0.5411], ["Si", 0.0002, 0.333, 0.541], ["C", 0.1667, 0.5, 0.5277], ["C", 0.3333, 0.8333, 0.5277], ["C", 0.1667, 1.0, 0.5277], ["C", 0.3333, 0.3333, 0.5277], ["C", 0.5, 0.6667, 0.5277], ["C", 0.5, 0.1667, 0.5277], ["C", 0.6667, 0.5, 0.5277], ["C", 0.8333, 0.8333, 0.5277], ["C", 0.6667, 1.0, 0.5277], ["C", 0.8333, 0.3333, 0.5277], ["C", 0.0, 0.6667, 0.5277], ["C", 0.0, 0.1667, 0.5277], ["Si", 0.1667, 0.5, 0.4865], ["Si", 0.3333, 0.8333, 0.4865], ["Si", 0.1667, 1.0, 0.4865], ["Si", 0.3333, 0.3333, 0.4865], ["Si", 0.5, 0.6667, 0.4865], ["Si", 0.5, 0.1667, 0.4865], ["Si", 0.6667, 0.5, 0.4865], ["Si", 0.8333, 0.8333, 0.4865], ["Si", 0.6667, 1.0, 0.4865], ["Si", 0.8333, 0.3333, 0.4865], ["Si", 0.0, 0.6667, 0.4865], ["Si", 0.0, 0.1667, 0.4865], ["C", 0.1667, 0.6667, 0.4728], ["C", 0.3333, 0.0, 0.4728], ["C", 0.1667, 0.1667, 0.4728], ["C", 0.3333, 0.5, 0.4728], ["C", 0.5, 0.8333, 0.4728], ["C", 0.5, 0.3333, 0.4728], ["C", 0.6667, 0.6667, 0.4728], ["C", 0.8333, 0.0, 0.4728], ["C", 0.6667, 0.1667, 0.4728], ["C", 0.8333, 0.5, 0.4728], ["C", 0.0, 0.8333, 0.4728], ["C", 0.0, 0.3333, 0.4728], ["Si", 0.1667, 0.6667, 0.4317], ["Si", 0.3333, 0.0, 0.4317], ["Si", 0.1667, 0.1667, 0.4317], ["Si", 0.3333, 0.5, 0.4317], ["Si", 0.5, 0.8333, 0.4317], ["Si", 0.5, 0.3333, 0.4317], ["Si", 0.6667, 0.6667, 0.4317], ["Si", 0.8333, 0.0, 0.4317], ["Si", 0.6667, 0.1667, 0.4317], ["Si", 0.8333, 0.5, 0.4317], ["Si", 0.0, 0.8333, 0.4317], ["Si", 0.0, 0.3333, 0.4317], ["C", 1.0, 0.5, 0.4181], ["C", 0.1667, 0.8333, 0.4181], ["C", 0.0, 0.0, 0.4181], ["C", 0.1667, 0.3333, 0.4181], ["C", 0.3333, 0.6667, 0.4181], ["C", 0.3333, 0.1667, 0.4181], ["C", 0.5, 0.5, 0.4181], ["C", 0.6667, 0.8333, 0.4181], ["C", 0.5, 1.0, 0.4181], ["C", 0.6667, 0.3333, 0.4181], ["C", 0.8333, 0.6667, 0.4181], ["C", 0.8333, 0.1667, 0.4181], ["Si", 1.0, 0.5, 0.377], ["Si", 0.1667, 0.8333, 0.377], ["Si", 0.0, 0.0, 0.377], ["Si", 0.1667, 0.3333, 0.377], ["Si", 0.3333, 0.6667, 0.377], ["Si", 0.3333, 0.1667, 0.377], ["Si", 0.5, 0.5, 0.377], ["Si", 0.6667, 0.8333, 0.377], ["Si", 0.5, 1.0, 0.377], ["Si", 0.6667, 0.3333, 0.377], ["Si", 0.8333, 0.6667, 0.377], ["Si", 0.8333, 0.1667, 0.377], ["C", 0.1667, 0.6667, 0.3632], ["C", 0.3333, 0.0, 0.3632], ["C", 0.1667, 0.1667, 0.3632], ["C", 0.3333, 0.5, 0.3632], ["C", 0.5, 0.8333, 0.3632], ["C", 0.5, 0.3333, 0.3632], ["C", 0.6667, 0.6667, 0.3632], ["C", 0.8333, 0.0, 0.3632], ["C", 0.6667, 0.1667, 0.3632], ["C", 0.8333, 0.5, 0.3632], ["C", 0.0, 0.8333, 0.3632], ["C", 0.0, 0.3333, 0.3632], ["H", 0.1667, 0.6667, 0.34], ["H", 0.3333, 0.0, 0.34], ["H", 0.1667, 0.1667, 0.34], ["H", 0.3333, 0.5, 0.34], ["H", 0.5, 0.8333, 0.34], ["H", 0.5, 0.3333, 0.34], ["H", 0.6667, 0.6667, 0.34], ["H", 0.8333, 0.0, 0.34], ["H", 0.6667, 0.1667, 0.34], ["H", 0.8333, 0.5, 0.34], ["H", 0.0, 0.8333, 0.34], ["H", 0.0, 0.3333, 0.34], ["Si", 0.0032, 0.5033, 0.0015], ["Si", 0.1673, 0.8341, 0.9997], ["Si", 0.0016, 0.0016, 0.9971], ["Si", 0.1686, 0.3356, 0.9995], ["Si", 0.3353, 0.6657, 0.9998], ["Si", 0.3336, 0.1688, 0.0012], ["Si", 0.4998, 0.5067, 0.0004], ["Si", 0.6676, 0.8351, 0.999], ["Si", 0.5006, 0.0007, 0.002], ["Si", 0.6676, 0.3349, 0.0005], ["Si", 0.8337, 0.6662, 0.9991], ["Si", 0.8355, 0.1694, 0.0012], ["C", 0.1697, 0.6692, 0.0132], ["C", 0.333, 0.0009, 0.0144], ["C", 0.166, 0.1671, 0.013], ["C", 0.3329, 0.5008, 0.0144], ["C", 0.5013, 0.8336, 0.0136], ["C", 0.5015, 0.3376, 0.0129], ["C", 0.6687, 0.67, 0.0134], ["C", 0.8347, 0.0011, 0.0124], ["C", 0.6674, 0.1683, 0.0143], ["C", 0.8341, 0.5004, 0.014], ["C", 0.001, 0.8348, 0.0125], ["C", 0.0019, 0.3354, 0.0141], ["Si", 0.1673, 0.6672, 0.0548], ["Si", 0.3326, 0.9998, 0.0552], ["Si", 0.166, 0.1663, 0.0544], ["Si", 0.3331, 0.5001, 0.055], ["Si", 0.5004, 0.8329, 0.0548], ["Si", 0.5004, 0.3344, 0.0547], ["Si", 0.6672, 0.6676, 0.0546], ["Si", 0.8337, 0.9997, 0.0542], ["Si", 0.667, 0.1672, 0.0553], ["Si", 0.8333, 0.5001, 0.055], ["Si", 0.0002, 0.834, 0.0541], ["Si", 0.0005, 0.3336, 0.055], ["C", 0.1667, 0.5, 0.0683], ["C", 0.3333, 0.8333, 0.0683], ["C", 0.1667, 1.0, 0.0683], ["C", 0.3333, 0.3333, 0.0683], ["C", 0.5, 0.6667, 0.0683], ["C", 0.5, 0.1667, 0.0683], ["C", 0.6667, 0.5, 0.0683], ["C", 0.8333, 0.8333, 0.0683], ["C", 0.6667, 1.0, 0.0683], ["C", 0.8333, 0.3333, 0.0683], ["C", 0.0, 0.6667, 0.0683], ["C", 0.0, 0.1667, 0.0683], ["Si", 0.1667, 0.5, 0.1095], ["Si", 0.3333, 0.8333, 0.1095], ["Si", 0.1667, 1.0, 0.1095], ["Si", 0.3333, 0.3333, 0.1095], ["Si", 0.5, 0.6667, 0.1095], ["Si", 0.5, 0.1667, 0.1095], ["Si", 0.6667, 0.5, 0.1095], ["Si", 0.8333, 0.8333, 0.1095], ["Si", 0.6667, 1.0, 0.1095], ["Si", 0.8333, 0.3333, 0.1095], ["Si", 0.0, 0.6667, 0.1095], ["Si", 0.0, 0.1667, 0.1095], ["C", 0.1667, 0.6667, 0.1232], ["C", 0.3333, 0.0, 0.1232], ["C", 0.1667, 0.1667, 0.1232], ["C", 0.3333, 0.5, 0.1232], ["C", 0.5, 0.8333, 0.1232], ["C", 0.5, 0.3333, 0.1232], ["C", 0.6667, 0.6667, 0.1232], ["C", 0.8333, 0.0, 0.1232], ["C", 0.6667, 0.1667, 0.1232], ["C", 0.8333, 0.5, 0.1232], ["C", 0.0, 0.8333, 0.1232], ["C", 0.0, 0.3333, 0.1232], ["Si", 0.1667, 0.6667, 0.1643], ["Si", 0.3333, 0.0, 0.1643], ["Si", 0.1667, 0.1667, 0.1643], ["Si", 0.3333, 0.5, 0.1643], ["Si", 0.5, 0.8333, 0.1643], ["Si", 0.5, 0.3333, 0.1643], ["Si", 0.6667, 0.6667, 0.1643], ["Si", 0.8333, 0.0, 0.1643], ["Si", 0.6667, 0.1667, 0.1643], ["Si", 0.8333, 0.5, 0.1643], ["Si", 0.0, 0.8333, 0.1643], ["Si", 0.0, 0.3333, 0.1643], ["C", 1.0, 0.5, 0.1779], ["C", 0.1667, 0.8333, 0.1779], ["C", 0.0, 0.0, 0.1779], ["C", 0.1667, 0.3333, 0.1779], ["C", 0.3333, 0.6667, 0.1779], ["C", 0.3333, 0.1667, 0.1779], ["C", 0.5, 0.5, 0.1779], ["C", 0.6667, 0.8333, 0.1779], ["C", 0.5, 1.0, 0.1779], ["C", 0.6667, 0.3333, 0.1779], ["C", 0.8333, 0.6667, 0.1779], ["C", 0.8333, 0.1667, 0.1779], ["Si", 1.0, 0.5, 0.219], ["Si", 0.1667, 0.8333, 0.219], ["Si", 0.0, 0.0, 0.219], ["Si", 0.1667, 0.3333, 0.219], ["Si", 0.3333, 0.6667, 0.219], ["Si", 0.3333, 0.1667, 0.219], ["Si", 0.5, 0.5, 0.219], ["Si", 0.6667, 0.8333, 0.219], ["Si", 0.5, 1.0, 0.219], ["Si", 0.6667, 0.3333, 0.219], ["Si", 0.8333, 0.6667, 0.219], ["Si", 0.8333, 0.1667, 0.219], ["C", 0.1667, 0.6667, 0.2328], ["C", 0.3333, 0.0, 0.2328], ["C", 0.1667, 0.1667, 0.2328], ["C", 0.3333, 0.5, 0.2328], ["C", 0.5, 0.8333, 0.2328], ["C", 0.5, 0.3333, 0.2328], ["C", 0.6667, 0.6667, 0.2328], ["C", 0.8333, 0.0, 0.2328], ["C", 0.6667, 0.1667, 0.2328], ["C", 0.8333, 0.5, 0.2328], ["C", 0.0, 0.8333, 0.2328], ["C", 0.0, 0.3333, 0.2328], ["H", 0.1667, 0.6667, 0.256], ["H", 0.3333, 0.0, 0.256], ["H", 0.1667, 0.1667, 0.256], ["H", 0.3333, 0.5, 0.256], ["H", 0.5, 0.8333, 0.256], ["H", 0.5, 0.3333, 0.256], ["H", 0.6667, 0.6667, 0.256], ["H", 0.8333, 0.0, 0.256], ["H", 0.6667, 0.1667, 0.256], ["H", 0.8333, 0.5, 0.256], ["H", 0.0, 0.8333, 0.256], ["H", 0.0, 0.3333, 0.256], ["O", 0.8278, 0.3637, 0.8543], ["Al", 0.8332, 0.423, 0.8899], ["O", 0.5864, 0.0117, 0.8747], ["Al", 0.5918, 0.6266, 0.8773], ["O", 0.4651, 0.9573, 0.7039], ["O", 0.4957, 0.5233, 0.965], ["O", 0.127, 0.6885, 0.6899], ["Al", 0.7008, 0.3245, 0.7816], ["O", 0.0438, 0.2975, 0.83], ["O", 0.922, 0.7039, 0.8061], ["La", 0.255, 0.3788, 0.7686], ["O", 0.5973, 0.3352, 0.8099], ["O", 0.4903, 0.6492, 0.6828], ["O", 0.6557, 0.831, 0.9626], ["O", 0.2989, 0.0317, 0.8563], ["O", 0.7626, 0.0337, 0.6895], ["O", 0.4908, 0.4681, 0.8578], ["La", 0.3625, 0.0161, 0.745], ["O", 0.498, 0.5177, 0.6307], ["La", 0.2247, 0.545, 0.6999], ["Al", 0.1992, 0.1527, 0.7164], ["Al", 0.9464, 0.1476, 0.8069], ["O", 0.0095, 0.0082, 0.6314], ["O", 0.6809, 0.72, 0.7736], ["O", 0.6732, 0.3389, 0.6332], ["La", 0.5865, 0.8494, 0.7177], ["O", 0.3811, 0.0397, 0.9151], ["La", 0.6333, 0.5356, 0.7262], ["La", 0.891, 0.5649, 0.6678], ["O", 0.0756, 0.9081, 0.8956], ["Al", 0.0042, 0.3338, 0.645], ["Al", 0.3383, 0.0044, 0.9515], ["O", 0.1622, 0.3383, 0.6325], ["O", 0.753, 0.0718, 0.8114], ["O", 0.8373, 0.0035, 0.9052], ["La", 0.655, 0.0368, 0.9265], ["Al", 0.9523, 0.3986, 0.8271], ["O", 0.7594, 0.006, 0.7515], ["O", 0.2702, 0.2173, 0.9031], ["O", 0.8348, 0.1866, 0.9653], ["O", 0.1108, 0.4597, 0.7442], ["O", 0.6585, 0.8248, 0.632], ["La", 0.0253, 0.6075, 0.7734], ["O", 0.7705, 0.7245, 0.8637], ["O", 0.7565, 0.4779, 0.7592], ["O", 0.6791, 0.3332, 0.9641], ["La", 0.412, 0.3264, 0.6653], ["O", 0.0021, 0.4867, 0.6303], ["O", 0.866, 0.3188, 0.916], ["La", 0.4888, 0.3572, 0.9287], ["La", 0.948, 0.9058, 0.7707], ["O", 0.8453, 0.18, 0.6316], ["Al", 0.4994, 0.6732, 0.6455], ["O", 0.4921, 0.004, 0.9663], ["O", 0.5243, 0.7371, 0.8621], ["O", 0.098, 0.5773, 0.8234], ["La", 0.2748, 0.5145, 0.8515], ["La", 0.0702, 0.2215, 0.9231], ["La", 0.2839, 0.9079, 0.6649], ["O", 0.3418, 0.1608, 0.9654], ["Al", 0.5024, 0.6932, 0.7762], ["O", 0.6464, 0.3555, 0.8954], ["La", 0.1733, 0.6348, 0.9228], ["O", 0.4295, 0.6006, 0.7425], ["O", 0.6272, 0.373, 0.6913], ["O", 0.998, 0.0027, 0.9616], ["O", 0.2925, 0.1917, 0.7504], ["La", 0.7775, 0.9518, 0.8564], ["La", 0.672, 0.5782, 0.8162], ["O", 0.9496, 0.9914, 0.8185], ["O", 0.0265, 0.1773, 0.7728], ["O", 0.4625, 0.7913, 0.9176], ["O", 0.1365, 0.853, 0.7599], ["Al", 0.6546, 0.0221, 0.779], ["O", 0.6043, 0.1489, 0.7671], ["O", 0.3346, 0.1507, 0.6322], ["O", 0.4929, 0.8534, 0.774], ["O", 0.1292, 0.8002, 0.6297], ["O", 0.5022, 0.0022, 0.6328], ["O", 0.1693, 0.3376, 0.9645], ["O", 0.8298, 0.68, 0.6328], ["La", 0.8682, 0.9012, 0.6682], ["O", 0.2377, 0.325, 0.7044], ["O", 0.2954, 0.0924, 0.6958], ["O", 0.8724, 0.3586, 0.7926], ["Al", 0.2516, 0.0511, 0.8919], ["O", 0.4118, 0.5606, 0.8027], ["La", 0.0707, 0.7717, 0.8529], ["La", 0.8759, 0.8032, 0.9255], ["Al", 0.5035, 0.6812, 0.944], ["O", 0.1858, 0.8434, 0.9635], ["O", 0.9695, 0.3554, 0.6814], ["Al", 0.8442, 0.3497, 0.952], ["O", 0.5864, 0.6239, 0.9152], ["O", 0.265, 0.7344, 0.8731], ["O", 0.3439, 0.6606, 0.9643], ["O", 0.3449, 0.674, 0.6323], ["O", 0.9992, 0.4997, 0.9653], ["O", 0.9613, 0.6051, 0.8953], ["O", 0.1887, 0.4563, 0.8988], ["Al", 0.4491, 0.8309, 0.8804], ["La", 0.661, 0.1634, 0.6672], ["O", 0.8319, 0.6589, 0.9643], ["La", 0.5421, 0.206, 0.854], ["La", 0.9309, 0.2039, 0.7259], ["O", 0.0125, 0.0376, 0.7169], ["O", 0.8116, 0.7015, 0.7001]]}, "structure_after_r2scan": {"lattice_angstrom": [[9.228, 5.328, 0.0], [-9.228, 5.328, 0.0], [0.0, 0.0, 45.98]], "sites_fractional": [["Si", 0.9998, 0.4987, 0.5947], ["Si", 0.1572, 0.8273, 0.5954], ["Si", 0.0025, 0.0018, 0.5959], ["Si", 0.1684, 0.3333, 0.596], ["Si", 0.3315, 0.6677, 0.5958], ["Si", 0.3317, 0.1615, 0.5964], ["Si", 0.4993, 0.5004, 0.5944], ["Si", 0.6662, 0.8329, 0.5957], ["Si", 0.4992, 0.999, 0.5968], ["Si", 0.6673, 0.3341, 0.5978], ["Si", 0.8327, 0.6696, 0.5971], ["Si", 0.8319, 0.1652, 0.595], ["C", 0.1655, 0.665, 0.582], ["C", 0.3306, 0.9952, 0.5829], ["C", 0.1687, 0.1678, 0.5825], ["C", 0.3322, 0.5006, 0.5821], ["C", 0.4998, 0.8337, 0.5825], ["C", 0.4995, 0.3321, 0.5833], ["C", 0.6663, 0.6668, 0.5821], ["C", 0.8326, 0.9991, 0.5827], ["C", 0.6654, 0.1667, 0.583], ["C", 0.8329, 0.5013, 0.5833], ["C", 0.9964, 0.8336, 0.5817], ["C", 0.0, 0.3314, 0.5818], ["Si", 0.1667, 0.6664, 0.5411], ["Si", 0.3328, 0.9989, 0.5416], ["Si", 0.1672, 0.1669, 0.5414], ["Si", 0.3327, 0.5, 0.5411], ["Si", 0.4999, 0.8335, 0.5414], ["Si", 0.5001, 0.333, 0.5417], ["Si", 0.6671, 0.6669, 0.5412], ["Si", 0.8329, 0.9994, 0.5413], ["Si", 0.6662, 0.1667, 0.5416], ["Si", 0.8329, 0.5004, 0.5417], ["Si", 0.999, 0.8332, 0.5412], ["Si", 0.0002, 0.3328, 0.541], ["C", 0.1667, 0.5, 0.5277], ["C", 0.3333, 0.8333, 0.5277], ["C", 0.1667, 1.0, 0.5277], ["C", 0.3333, 0.3333, 0.5277], ["C", 0.5, 0.6667, 0.5277], ["C", 0.5, 0.1667, 0.5277], ["C", 0.6667, 0.5, 0.5277], ["C", 0.8333, 0.8333, 0.5277], ["C", 0.6667, 1.0, 0.5277], ["C", 0.8333, 0.3333, 0.5277], ["C", 0.0, 0.6667, 0.5277], ["C", 0.0, 0.1667, 0.5277], ["Si", 0.1667, 0.5, 0.4865], ["Si", 0.3333, 0.8333, 0.4865], ["Si", 0.1667, 1.0, 0.4865], ["Si", 0.3333, 0.3333, 0.4865], ["Si", 0.5, 0.6667, 0.4865], ["Si", 0.5, 0.1667, 0.4865], ["Si", 0.6667, 0.5, 0.4865], ["Si", 0.8333, 0.8333, 0.4865], ["Si", 0.6667, 1.0, 0.4865], ["Si", 0.8333, 0.3333, 0.4865], ["Si", 0.0, 0.6667, 0.4865], ["Si", 0.0, 0.1667, 0.4865], ["C", 0.1667, 0.6667, 0.4728], ["C", 0.3333, 0.0, 0.4728], ["C", 0.1667, 0.1667, 0.4728], ["C", 0.3333, 0.5, 0.4728], ["C", 0.5, 0.8333, 0.4728], ["C", 0.5, 0.3333, 0.4728], ["C", 0.6667, 0.6667, 0.4728], ["C", 0.8333, 0.0, 0.4728], ["C", 0.6667, 0.1667, 0.4728], ["C", 0.8333, 0.5, 0.4728], ["C", 0.0, 0.8333, 0.4728], ["C", 0.0, 0.3333, 0.4728], ["Si", 0.1667, 0.6667, 0.4317], ["Si", 0.3333, 0.0, 0.4317], ["Si", 0.1667, 0.1667, 0.4317], ["Si", 0.3333, 0.5, 0.4317], ["Si", 0.5, 0.8333, 0.4317], ["Si", 0.5, 0.3333, 0.4317], ["Si", 0.6667, 0.6667, 0.4317], ["Si", 0.8333, 0.0, 0.4317], ["Si", 0.6667, 0.1667, 0.4317], ["Si", 0.8333, 0.5, 0.4317], ["Si", 0.0, 0.8333, 0.4317], ["Si", 0.0, 0.3333, 0.4317], ["C", 1.0, 0.5, 0.4181], ["C", 0.1667, 0.8333, 0.4181], ["C", 0.0, 0.0, 0.4181], ["C", 0.1667, 0.3333, 0.4181], ["C", 0.3333, 0.6667, 0.4181], ["C", 0.3333, 0.1667, 0.4181], ["C", 0.5, 0.5, 0.4181], ["C", 0.6667, 0.8333, 0.4181], ["C", 0.5, 1.0, 0.4181], ["C", 0.6667, 0.3333, 0.4181], ["C", 0.8333, 0.6667, 0.4181], ["C", 0.8333, 0.1667, 0.4181], ["Si", 1.0, 0.5, 0.377], ["Si", 0.1667, 0.8333, 0.377], ["Si", 0.0, 0.0, 0.377], ["Si", 0.1667, 0.3333, 0.377], ["Si", 0.3333, 0.6667, 0.377], ["Si", 0.3333, 0.1667, 0.377], ["Si", 0.5, 0.5, 0.377], ["Si", 0.6667, 0.8333, 0.377], ["Si", 0.5, 1.0, 0.377], ["Si", 0.6667, 0.3333, 0.377], ["Si", 0.8333, 0.6667, 0.377], ["Si", 0.8333, 0.1667, 0.377], ["C", 0.1667, 0.6667, 0.3632], ["C", 0.3333, 0.0, 0.3632], ["C", 0.1667, 0.1667, 0.3632], ["C", 0.3333, 0.5, 0.3632], ["C", 0.5, 0.8333, 0.3632], ["C", 0.5, 0.3333, 0.3632], ["C", 0.6667, 0.6667, 0.3632], ["C", 0.8333, 0.0, 0.3632], ["C", 0.6667, 0.1667, 0.3632], ["C", 0.8333, 0.5, 0.3632], ["C", 0.0, 0.8333, 0.3632], ["C", 0.0, 0.3333, 0.3632], ["H", 0.1667, 0.6667, 0.34], ["H", 0.3333, 0.0, 0.34], ["H", 0.1667, 0.1667, 0.34], ["H", 0.3333, 0.5, 0.34], ["H", 0.5, 0.8333, 0.34], ["H", 0.5, 0.3333, 0.34], ["H", 0.6667, 0.6667, 0.34], ["H", 0.8333, 0.0, 0.34], ["H", 0.6667, 0.1667, 0.34], ["H", 0.8333, 0.5, 0.34], ["H", 0.0, 0.8333, 0.34], ["H", 0.0, 0.3333, 0.34], ["Si", 0.0024, 0.5016, 0.0014], ["Si", 0.1661, 0.8319, 0.9997], ["Si", 0.001, 0.0001, 0.9972], ["Si", 0.1679, 0.3342, 0.9995], ["Si", 0.335, 0.6645, 0.9999], ["Si", 0.333, 0.1671, 0.001], ["Si", 0.4993, 0.5051, 0.0005], ["Si", 0.6673, 0.8336, 0.999], ["Si", 0.5003, 0.9995, 0.0019], ["Si", 0.6677, 0.3336, 0.0004], ["Si", 0.8327, 0.6643, 0.9995], ["Si", 0.8346, 0.1674, 0.0011], ["C", 0.169, 0.6676, 0.0132], ["C", 0.3325, 0.9994, 0.0142], ["C", 0.1659, 0.1659, 0.013], ["C", 0.3324, 0.4995, 0.0144], ["C", 0.501, 0.8328, 0.0136], ["C", 0.5011, 0.336, 0.0127], ["C", 0.6681, 0.6686, 0.0136], ["C", 0.8343, 0.9998, 0.0124], ["C", 0.6668, 0.1668, 0.0142], ["C", 0.8338, 0.4992, 0.0141], ["C", 0.0003, 0.8334, 0.0125], ["C", 0.0012, 0.3338, 0.0141], ["Si", 0.1672, 0.6669, 0.0547], ["Si", 0.3325, 0.9995, 0.055], ["Si", 0.166, 0.1661, 0.0543], ["Si", 0.3329, 0.4998, 0.0549], ["Si", 0.5003, 0.8328, 0.0547], ["Si", 0.5004, 0.3342, 0.0545], ["Si", 0.667, 0.6674, 0.0545], ["Si", 0.8336, 0.9995, 0.0542], ["Si", 0.6669, 0.1669, 0.0551], ["Si", 0.8332, 0.4998, 0.0549], ["Si", 0.0002, 0.8338, 0.054], ["Si", 0.0004, 0.3333, 0.0549], ["C", 0.1667, 0.5, 0.0683], ["C", 0.3333, 0.8333, 0.0683], ["C", 0.1667, 1.0, 0.0683], ["C", 0.3333, 0.3333, 0.0683], ["C", 0.5, 0.6667, 0.0683], ["C", 0.5, 0.1667, 0.0683], ["C", 0.6667, 0.5, 0.0683], ["C", 0.8333, 0.8333, 0.0683], ["C", 0.6667, 1.0, 0.0683], ["C", 0.8333, 0.3333, 0.0683], ["C", 0.0, 0.6667, 0.0683], ["C", 0.0, 0.1667, 0.0683], ["Si", 0.1667, 0.5, 0.1095], ["Si", 0.3333, 0.8333, 0.1095], ["Si", 0.1667, 1.0, 0.1095], ["Si", 0.3333, 0.3333, 0.1095], ["Si", 0.5, 0.6667, 0.1095], ["Si", 0.5, 0.1667, 0.1095], ["Si", 0.6667, 0.5, 0.1095], ["Si", 0.8333, 0.8333, 0.1095], ["Si", 0.6667, 1.0, 0.1095], ["Si", 0.8333, 0.3333, 0.1095], ["Si", 0.0, 0.6667, 0.1095], ["Si", 0.0, 0.1667, 0.1095], ["C", 0.1667, 0.6667, 0.1232], ["C", 0.3333, 0.0, 0.1232], ["C", 0.1667, 0.1667, 0.1232], ["C", 0.3333, 0.5, 0.1232], ["C", 0.5, 0.8333, 0.1232], ["C", 0.5, 0.3333, 0.1232], ["C", 0.6667, 0.6667, 0.1232], ["C", 0.8333, 0.0, 0.1232], ["C", 0.6667, 0.1667, 0.1232], ["C", 0.8333, 0.5, 0.1232], ["C", 0.0, 0.8333, 0.1232], ["C", 0.0, 0.3333, 0.1232], ["Si", 0.1667, 0.6667, 0.1643], ["Si", 0.3333, 0.0, 0.1643], ["Si", 0.1667, 0.1667, 0.1643], ["Si", 0.3333, 0.5, 0.1643], ["Si", 0.5, 0.8333, 0.1643], ["Si", 0.5, 0.3333, 0.1643], ["Si", 0.6667, 0.6667, 0.1643], ["Si", 0.8333, 0.0, 0.1643], ["Si", 0.6667, 0.1667, 0.1643], ["Si", 0.8333, 0.5, 0.1643], ["Si", 0.0, 0.8333, 0.1643], ["Si", 0.0, 0.3333, 0.1643], ["C", 1.0, 0.5, 0.1779], ["C", 0.1667, 0.8333, 0.1779], ["C", 0.0, 0.0, 0.1779], ["C", 0.1667, 0.3333, 0.1779], ["C", 0.3333, 0.6667, 0.1779], ["C", 0.3333, 0.1667, 0.1779], ["C", 0.5, 0.5, 0.1779], ["C", 0.6667, 0.8333, 0.1779], ["C", 0.5, 1.0, 0.1779], ["C", 0.6667, 0.3333, 0.1779], ["C", 0.8333, 0.6667, 0.1779], ["C", 0.8333, 0.1667, 0.1779], ["Si", 1.0, 0.5, 0.219], ["Si", 0.1667, 0.8333, 0.219], ["Si", 0.0, 0.0, 0.219], ["Si", 0.1667, 0.3333, 0.219], ["Si", 0.3333, 0.6667, 0.219], ["Si", 0.3333, 0.1667, 0.219], ["Si", 0.5, 0.5, 0.219], ["Si", 0.6667, 0.8333, 0.219], ["Si", 0.5, 1.0, 0.219], ["Si", 0.6667, 0.3333, 0.219], ["Si", 0.8333, 0.6667, 0.219], ["Si", 0.8333, 0.1667, 0.219], ["C", 0.1667, 0.6667, 0.2328], ["C", 0.3333, 0.0, 0.2328], ["C", 0.1667, 0.1667, 0.2328], ["C", 0.3333, 0.5, 0.2328], ["C", 0.5, 0.8333, 0.2328], ["C", 0.5, 0.3333, 0.2328], ["C", 0.6667, 0.6667, 0.2328], ["C", 0.8333, 0.0, 0.2328], ["C", 0.6667, 0.1667, 0.2328], ["C", 0.8333, 0.5, 0.2328], ["C", 0.0, 0.8333, 0.2328], ["C", 0.0, 0.3333, 0.2328], ["H", 0.1667, 0.6667, 0.256], ["H", 0.3333, 0.0, 0.256], ["H", 0.1667, 0.1667, 0.256], ["H", 0.3333, 0.5, 0.256], ["H", 0.5, 0.8333, 0.256], ["H", 0.5, 0.3333, 0.256], ["H", 0.6667, 0.6667, 0.256], ["H", 0.8333, 0.0, 0.256], ["H", 0.6667, 0.1667, 0.256], ["H", 0.8333, 0.5, 0.256], ["H", 0.0, 0.8333, 0.256], ["H", 0.0, 0.3333, 0.256], ["O", 0.8251, 0.3788, 0.8539], ["Al", 0.8311, 0.4196, 0.8909], ["O", 0.5833, 0.0017, 0.8737], ["Al", 0.5933, 0.6156, 0.8773], ["O", 0.4676, 0.9365, 0.704], ["O", 0.4952, 0.5213, 0.9651], ["O", 0.1249, 0.6736, 0.6889], ["Al", 0.7075, 0.3054, 0.7818], ["O", 0.0286, 0.2751, 0.8352], ["O", 0.9321, 0.694, 0.8075], ["La", 0.2646, 0.3646, 0.7674], ["O", 0.5947, 0.3117, 0.8087], ["O", 0.4806, 0.6392, 0.6821], ["O", 0.6567, 0.8284, 0.9627], ["O", 0.2948, 0.0255, 0.8564], ["O", 0.768, 0.0234, 0.6899], ["O", 0.4997, 0.4534, 0.8585], ["La", 0.3705, 0.0014, 0.7447], ["O", 0.4948, 0.5133, 0.6304], ["La", 0.2229, 0.5305, 0.699], ["Al", 0.2107, 0.1414, 0.7151], ["Al", 0.9503, 0.1377, 0.8086], ["O", 0.0076, 0.0091, 0.631], ["O", 0.6899, 0.7057, 0.7769], ["O", 0.6688, 0.3344, 0.6337], ["La", 0.5943, 0.8308, 0.7177], ["O", 0.3734, 0.0276, 0.915], ["La", 0.6413, 0.5157, 0.728], ["La", 0.8874, 0.5549, 0.6675], ["O", 0.0691, 0.9067, 0.8951], ["Al", 0.0023, 0.328, 0.6446], ["Al", 0.3359, 0.0002, 0.9516], ["O", 0.1615, 0.3375, 0.6322], ["O", 0.7546, 0.0537, 0.8113], ["O", 0.8341, 0.0008, 0.9056], ["La", 0.6511, 0.0355, 0.9257], ["Al", 0.9504, 0.386, 0.8291], ["O", 0.7717, 0.9871, 0.7519], ["O", 0.2704, 0.2129, 0.9033], ["O", 0.8329, 0.1825, 0.9651], ["O", 0.119, 0.4494, 0.7442], ["O", 0.6566, 0.8203, 0.6321], ["La", 0.0364, 0.5928, 0.775], ["O", 0.7719, 0.713, 0.8636], ["O", 0.7688, 0.4642, 0.7605], ["O", 0.68, 0.3313, 0.9639], ["La", 0.4271, 0.3222, 0.6646], ["O", 1.0, 0.4819, 0.6304], ["O", 0.8712, 0.3162, 0.9159], ["La", 0.4868, 0.3536, 0.9294], ["La", 0.9558, 0.8935, 0.7729], ["O", 0.8428, 0.1764, 0.6312], ["Al", 0.4958, 0.6682, 0.6452], ["O", 0.4911, 0.0022, 0.966], ["O", 0.5218, 0.7226, 0.8621], ["O", 0.1041, 0.5591, 0.8241], ["La", 0.2728, 0.5011, 0.8522], ["La", 0.0668, 0.2137, 0.9238], ["La", 0.2882, 0.891, 0.6647], ["O", 0.3403, 0.1575, 0.9652], ["Al", 0.5105, 0.6765, 0.7771], ["O", 0.6433, 0.3365, 0.8977], ["La", 0.1749, 0.6286, 0.9235], ["O", 0.4482, 0.5854, 0.7428], ["O", 0.6412, 0.3604, 0.6921], ["O", 0.9976, 0.9996, 0.9617], ["O", 0.3051, 0.1806, 0.7491], ["La", 0.7797, 0.9405, 0.8568], ["La", 0.6819, 0.5591, 0.8173], ["O", 0.9553, 0.9813, 0.8201], ["O", 0.0364, 0.1691, 0.775], ["O", 0.4645, 0.7861, 0.9173], ["O", 0.1448, 0.8381, 0.7609], ["Al", 0.6625, 0.004, 0.7784], ["O", 0.6182, 0.1338, 0.7651], ["O", 0.3335, 0.1516, 0.6319], ["O", 0.5003, 0.8364, 0.773], ["O", 0.1288, 0.8027, 0.63], ["O", 0.5034, 0.0008, 0.6328], ["O", 0.1679, 0.3356, 0.9644], ["O", 0.8291, 0.6759, 0.6328], ["La", 0.872, 0.892, 0.6671], ["O", 0.2441, 0.313, 0.7035], ["O", 0.3092, 0.0834, 0.6946], ["O", 0.8775, 0.3411, 0.7941], ["Al", 0.2471, 0.0453, 0.8921], ["O", 0.4108, 0.541, 0.8026], ["La", 0.067, 0.7623, 0.8544], ["La", 0.8739, 0.7999, 0.9268], ["Al", 0.5053, 0.6789, 0.9442], ["O", 0.1834, 0.8399, 0.9635], ["O", 0.9662, 0.3428, 0.6812], ["Al", 0.8448, 0.3462, 0.9518], ["O", 0.588, 0.619, 0.9152], ["O", 0.264, 0.7256, 0.8733], ["O", 0.3452, 0.66, 0.9643], ["O", 0.3441, 0.6742, 0.6319], ["O", 0.9981, 0.4969, 0.9653], ["O", 0.9581, 0.6016, 0.8975], ["O", 0.1914, 0.4509, 0.8993], ["Al", 0.4486, 0.82, 0.88], ["La", 0.6651, 0.1536, 0.668], ["O", 0.83, 0.6548, 0.9646], ["La", 0.5349, 0.1977, 0.8548], ["La", 0.9385, 0.1871, 0.7258], ["O", 0.0236, 0.0272, 0.7166], ["O", 0.8025, 0.689, 0.6998]]}, "definitions": "The barrier for holes is the channel's valence edge less the insulator's, and that for electrons is the insulator's conduction edge less the channel's. By our own rule, the glass's valence edge passes over one filled level for every 20 anions, which in oxides usually puts it 0.2 to 0.7 eV under the highest, and with nitrogen can put it further. Its conduction edge passes over up to as many empty levels that are spread over fewer than ten atoms.", "run_times": ["r²SCAN and HSE06 on the channel's crystal (8 atoms): 8 s on 16 vCPUs (Intel Xeon).", "melt, quench and vibrations of the glass with PET-MAD, 6 runs (100 atoms): 806 to 864 s each on 4 vCPUs (Intel Xeon).", "r²SCAN relaxation of the glass in the DFT code, 6 runs (100 atoms): 93 to 363 s each on 16 vCPUs (AMD EPYC, Intel Xeon).", "levels of the glass in the DFT code, once with HSE06 and twice with dielectric-dependent PBE0, 6 runs (100 atoms): 216 to 385 s each on 16 vCPUs (AMD EPYC).", "melt and quench of the insulator on the channel with PET-MAD, 10 runs (275 atoms): 606 to 1,588 s each on 16 vCPUs (AMD EPYC, Intel Xeon).", "r²SCAN relaxation of the stack in the DFT code, 10 runs (371 atoms): 227 to 747 s each on 16 vCPUs (AMD EPYC, Intel Xeon)."]}